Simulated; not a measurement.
{"formula": "Na2ZnSn2S6", "space_group": "Fdd2", "property": "Mössbauer parameters", "of": {"nucleus": "119Sn"}, "method": {"name": "r²SCAN+rVV10", "program": "dft", "known_error": "In our tests its isomer shifts missed 27 measured ones by 0.12 mm/s on average, and its splittings were typically a quarter off, and too large for tin(II)."}, "notes": ["The parameters are for atoms at rest. Velocities are for the γ ray of 23.87 keV. The splitting has the sign of eQVzz, for the excited level's tabulated quadrupole moment Q of −132 mb (Stone, IAEA, INDC(NDS)-0833, 2021).", "The isomer shift is against CaSnO₃ or SnO₂, from the density at the nucleus by a straight line that is fitted to the measured shifts of 27 sites. How well it ranks similar crystals hasn't been tested.", "Spin–orbit coupling is left out, which can move the gradients at and beside Sn. In our tests it moved some heavy elements' by next to nothing, and Bi's in Bi₂Se₃ by over half.", "The remaining notes are on the crystal's structure and ground state.", "The gap in r²SCAN+rVV10 is typically 20 to 30% too narrow, by our tests."], "structure": {"cell": {"a": 13.008, "b": 23.448, "c": 7.241}, "sites": [["Na", "16b", 0.0785, 0.2005, 0], ["Zn", "8a", 0, 0, 0.2376], ["Sn", "16b", 0.1225, 0.1111, 0.5143], ["S", "16b", 0.0372, 0.4208, 0.5545], ["S", "16b", 0.0547, 0.3629, 0.0762], ["S", "16b", 0.1044, 0.2648, 0.6724]], "relaxed_in": "r²SCAN+rVV10", "starting_structure": "a measured one from the Crystallography Open Database"}, "values": {"sites": {"Sn": {"isomer_shift_mm_per_s": 1.33, "quadrupole_splitting_mm_per_s": -0.73, "Vzz_1e21_V_per_m2": 8.09, "asymmetry": 0.75, "Vzz_axis": "at 80° to its shortest bond (to S)"}}}, "ground_state": {"method": "r²SCAN+rVV10", "program": "dft", "energy_above_hull_meV_per_atom": 45, "magnetic_order": "none"}, "notes_on_the_results": {"notes": ["By Löwdin's projections, Sn's valence shell holds 1.16 s and 2.00 p electrons, of which the p orbital along the axis of Vzz holds 0.65 electrons, and the two across it 0.67 each on average. These counts move charge from anions to cations, so they compare only between sites with like neighbours, and to about 0.03 electron. In our tests an imbalance of under 0.2 electron followed the gradient poorly. In a few test crystals an s electron was worth about +3.6 mm/s of shift, and a p electron −0.4."]}, "run_times": {"this_property": ["r²SCAN+rVV10 single point with electric field gradients (22 atoms, 75 k-points): 25 s on 16 vCPUs (AMD EPYC).", "r²SCAN+rVV10 single point (22 atoms, 75 k-points): 34 s on 16 vCPUs (AMD EPYC).", "Together these used 16 vCPU-minutes."]}}